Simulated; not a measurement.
{"property": "migration barrier of a dopant or an impurity", "host": "Y3Al5O12", "host_structure": "garnet", "guest": "Fe", "defect": "interstitial Fe", "charge": 3, "unpaired_electrons": 5, "choice_of_charge": "A rough first look in r²SCAN tried the charges +3, +2, +1 and 0. This one was taken as the lowest of those over part of the gap. It needn't be the stable one at a given Fermi level.", "definition": "The highest point of the lowest path that was found on which the guest can travel without end in at least one direction, counted from the defect's lowest form (a form is a relaxed local minimum), at a fixed charge and spin. As for diffusion in equilibrium, the path needn't pass through that form, though a guest that starts there has to get out of it first. The guest may take a host atom's site while that atom stays beside it (within 3.3 Å for the lowest form, unless the path has a lower one, and about 4.7 Å on the way, or 0.3 Å more in the larger cell). It leaves out the energy to form the defect, and any trapping at others.", "method": "Plane-wave PAW DFT in our DFT code, on the host's r²SCAN lattice, with the supercell fixed and all atoms free. Forms were relaxed from many starts and joined by climbing-image elastic bands, in r²SCAN at 420 eV, in 80 sites with one mean-value k-point. The search then went on from its low forms and hops in 320 sites with the Γ point. In all it took 387 relaxations and 322 bands in r²SCAN. r²SCAN's barrier is from single points on the deciding structures, at 520 eV with one mean-value k-point. HSE06's adds to each of those the change from r²SCAN to HSE06 in the 80-site cell, where both relaxed the forms and the bands. HSE06 had no search of its own. The number of unpaired electrons was held, and a path on which it changes could be lower. A charged cell has a uniform background, and no correction, which would nearly cancel in a barrier. There is no zero-point, thermal, spin–orbit or added dispersion term.", "known_errors": "Against measured barriers of interstitials, r²SCAN missed 13 in covalent semiconductors, mostly silicon, by 0.11 eV on average (at worst 0.75 too low); 5 of H, Li and He in TiO₂, SnO₂ and In₂O₃ by 0.42 eV on average (at worst 1.15 too low); and 10 loosely measured ones, most in nitrides, by 0.43 eV on average (at worst 1.15 too low). HSE06 did about as well. None was of a halogen or in HfO₂, ZrO₂ or Al₂O₃, and a measured barrier can include trapping or be along a harder direction. The search can miss a lower form or path. A second one, with other random starts and twice the effort, moved 3 of 97 barriers by over 0.1 eV. VASP, on the same structures, came within 0.02 eV of 18 r²SCAN barriers of closed-shell defects in hosts with a gap, on average, and 0.11 at worst.", "migration_barrier_eV": {"r2SCAN": 0.91, "HSE06": 0.9}, "r2SCAN_barrier_is_for_travel": "in all three dimensions", "directions": {"about": "These are r²SCAN's as relaxed, and those by extent count from form A. Directions and planes are in the conventional cell, and stand for their equivalents, which together may span more dimensions than one path does. All but the lowest had a lighter search, and so are upper bounds.", "r2SCAN_barriers_by_extent_of_travel_eV": {"in all three dimensions": 0.91}}, "path": {"about": "Structures and energies here are r²SCAN's as relaxed, before the final single points, and energies count from form A. A letter stands for all of a form's copies by symmetry, and a hop may be taken either way. Up to five of the lowest forms are listed, with those on the path. Other atoms than those named may lie well off their sites.", "forms": {"A": {"r2SCAN_energy_eV": 0.0, "is": "Fe between the sites, with a displaced Al atom 2.6 Å from it. Nearest to the guest are 4 O at 1.78 to 2.01 Å."}, "B": {"r2SCAN_energy_eV": 0.39, "is": "Fe 0.3 Å from a site of Al, with a displaced Al atom 2.6 Å from it. Nearest to the guest are 4 O at 1.78 to 1.96 Å."}, "C": {"r2SCAN_energy_eV": 0.44, "is": "Fe between the sites. Nearest to the guest are 2 O at 1.85 Å and 4 O at 2.12 to 2.22 Å."}, "D": {"r2SCAN_energy_eV": 0.44, "is": "Fe 0.5 Å from a site of Al, with a displaced Al atom 2.5 Å from it. Nearest to the guest are 3 O at 1.83 to 1.89 Å and 2 O at 2.14 Å."}, "E": {"r2SCAN_energy_eV": 0.45, "is": "Fe between the sites, with a displaced Al atom 2.8 Å from it. Nearest to the guest are 4 O at 1.79 to 1.96 Å."}, "F": {"r2SCAN_energy_eV": 0.58, "is": "Fe between the sites. Nearest to the guest are 5 O at 1.83 to 2.18 Å."}, "G": {"r2SCAN_energy_eV": 0.59, "is": "Fe between the sites, with a displaced Al atom 2.8 Å from it. Nearest to the guest are 5 O at 1.79 to 2.18 Å."}}, "hops": [{"hop": 1, "between": ["A", "C"], "largest_moves": "Al by 0.9 Å and Fe by 0.5 Å", "r2SCAN_energies_along_it_eV": [0.0, 0.18, 0.55, 0.48, 0.44]}, {"hop": 2, "between": ["G", "A"], "largest_moves": "Al by 1.3 Å", "r2SCAN_energies_along_it_eV": [0.59, 0.91, 0.62, 0.24, 0.0], "is_the_highest": true}, {"hop": 3, "between": ["F", "G"], "largest_moves": "Al by 0.8 Å", "r2SCAN_energies_along_it_eV": [0.58, 0.74, 0.9, 0.73, 0.59]}, {"hop": 4, "between": ["F", "A"], "largest_moves": "Fe by 1.9 Å", "r2SCAN_energies_along_it_eV": [0.58, 0.69, 0.51, 0.54, 0.29, 0.0]}], "a_sequence_of_hops_that_repeats": [1, 1, 2, 3, 4, 2, 3, 4], "at_the_highest_saddle": "Nearest to the guest are 5 O at 1.79 to 2.16 Å."}, "other_spins_with_energies_over_this_lowest_form": [{"unpaired_electrons": 3, "lowest_form_eV": {"r2SCAN_in_the_smaller_cell": 0.63}, "top_of_its_path_eV": {"r2SCAN_in_the_smaller_cell": 1.34}}, {"unpaired_electrons": 1, "lowest_form_eV": {"r2SCAN_in_the_smaller_cell": 0.85}, "top_of_its_path_eV": {"r2SCAN_in_the_smaller_cell": 1.88}}], "r2SCAN_as_relaxed_by_sites_in_the_supercell_eV": {"80": 0.86, "320": 0.91, "80, for the larger cell's form and saddle": 0.86}, "structures": {"about": "The cells are the host's r²SCAN ones. The atoms are those within 4.5 Å of the guest, in Å from it, as r²SCAN relaxed them. The saddle needn't lie beside the lowest form.", "space_group": "Ia-3d (230)", "conventional_cell_ang": [[12.009, 0.0, 0.0], [0.0, 12.009, 0.0], [0.0, 0.0, 12.009]], "supercell_ang": [[12.009, 12.009, 0.0], [12.009, -12.009, 0.0], [-12.009, 0.0, -12.009]], "lowest_form": ["Fe 0.00 0.00 0.00", "O 1.76 0.13 0.17", "O -0.67 -1.75 -0.60", "O -0.67 0.41 -1.82", "O -0.57 1.83 0.61", "O 0.09 -0.21 2.24", "Al -1.27 0.90 2.01", "Al -0.01 -1.28 -2.30", "O -2.33 -0.27 1.24", "Al 2.03 -0.60 1.96", "Al -1.13 2.49 -1.16", "Y -2.75 -0.62 -1.13", "O 1.31 -2.35 1.52", "Y -1.15 -2.16 2.00", "O 1.70 -1.32 -2.35", "Y 2.08 2.49 0.40", "O 0.69 2.93 -1.44", "O -2.87 1.78 -0.78", "O 2.56 1.21 2.30", "Y 3.44 -0.62 -1.12", "O 3.16 1.81 -1.50", "Al -1.12 -3.66 -1.06", "Al 1.91 2.37 -2.61", "Al 1.91 -3.58 0.38", "O 3.74 -0.98 1.33", "O -1.74 2.08 3.13", "O 1.33 1.16 -3.75", "O -0.57 -2.99 -2.84", "O 0.70 -4.16 -0.79", "O -2.39 -0.97 -3.49", "O -1.67 -3.95 0.70", "O -1.67 2.76 -2.91", "O -2.89 -3.00 -1.45", "O 1.27 3.59 2.24", "O 0.05 -0.99 -4.31", "O 3.17 -3.02 -0.71", "O -1.45 4.18 -0.49", "Y -1.16 0.95 -4.20", "O 2.24 -1.18 3.71"], "highest_saddle": ["Fe 0.00 0.00 0.00", "O -1.78 -0.04 0.19", "O 0.58 0.86 -1.58", "O 0.51 -0.55 1.93", "O 0.69 1.82 0.72", "O -0.13 -2.15 -0.13", "Al 1.22 -1.92 1.00", "O 2.25 -1.13 -0.19", "Al -0.37 2.58 -0.44", "Al -2.08 -1.86 -0.53", "O -1.35 -1.42 -2.26", "Y 2.66 1.27 -0.56", "Al 1.09 1.27 2.54", "Y 1.11 -1.94 -2.09", "Y -2.11 -0.32 2.56", "O -1.86 2.49 -1.26", "O -0.74 1.52 3.05", "O 2.85 0.88 1.87", "O -2.59 -2.19 1.28", "Y -3.52 1.18 -0.56", "Al 1.02 1.24 -3.54", "O -1.34 3.62 1.08", "Al -1.96 -0.29 -3.50", "O -3.23 1.58 1.88", "O -3.79 -1.22 -0.90", "Al -1.97 2.66 2.45", "O 1.70 -3.06 2.17", "O 1.59 -0.57 -3.82", "O -0.76 0.86 -4.09", "O 2.83 1.58 -2.91", "O 0.48 3.00 -3.16", "O 2.36 3.59 -0.88", "O -2.29 -3.61 -1.10", "O -3.22 0.81 -2.93", "O -0.07 4.35 -0.86", "O -1.33 -2.15 3.68", "O 1.67 3.05 2.84", "Al 4.09 -1.79 -0.53"]}, "warnings_in_any_run_including_those_set_aside": {"cutoff_below_recommended": "The cutoff of 420 eV is below the recommended 500 eV.", "changed_orbitals": "An atom's p, d or f electrons moved to other orbitals or atoms between two SCF runs.", "changed_spin": "The magnetic moment of an atom or the cell changed by 0.3 Bohr magnetons between two SCF runs.", "neb_end_point": "The first end point is at least 0.042 eV higher than another geometry on the same side of the energy maximum, so the barrier from this end point is underestimated.", "neb_electronic_states": "The barrier may be based on energies from two different electronic states.", "lost_moment": "An atom or the cell lost its initial magnetic moment.", "barrier_in_doubt": "The path is highest at an end point, so it has no barrier, to the accuracy of force_tolerance.", "band_order_not_read": "Two electronic states cross at the path's highest point."}, "run_times": ["a first look at one charge, with several r²SCAN relaxations side by side, in our DFT code (81 atoms): 549 s on 16 vCPUs (AMD EPYC).", "a stretch of the search, which is many r²SCAN relaxations and elastic bands, in our DFT code, 14 runs (81 to 321 atoms): 3,155 to 8,356 s each on 16 vCPUs (AMD EPYC, Intel Xeon).", "r²SCAN single point, in our DFT code, 9 runs (81 atoms): 16 to 33 s each on 16 vCPUs (AMD EPYC, Intel Xeon).", "r²SCAN single point, at the higher cutoff and on the finer mesh, in our DFT code, 4 runs (321 atoms): 175 to 210 s each on 16 vCPUs (AMD EPYC).", "relaxations in r²SCAN and then in HSE06, in our DFT code (81 atoms): 123 s on 16 vCPUs (AMD EPYC).", "elastic bands in r²SCAN and then in HSE06, with their ends' relaxations, in our DFT code, 3 runs (81 atoms): 465 to 529 s each on 16 vCPUs (AMD EPYC).", "HSE06 single point, in our DFT code (81 atoms): 79 s on 16 vCPUs (AMD EPYC)."]}